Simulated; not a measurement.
{"formula": "InWO2", "space_group": "C2/m", "property": "electric field gradients and quadrupole couplings", "method": {"name": "r²SCAN+U (U = 3 eV on W)", "program": "dft", "known_error": "In our tests on 74 crystals, none a known magnet or with a U, 83 quadrupole couplings lay typically 10% from the measured ones, but small ones can be far off, and in four salts with nearly degenerate d orbitals Fe's Mössbauer splittings were mostly 1.6 to 3 times too large."}, "notes": ["The gradients are for atoms at rest. Vzz is the tensor's principal value of largest size. A coupling is the size of eQVzz/h, for the isotope's tabulated quadrupole moment Q (Stone, IAEA, INDC(NDS)-0833, 2021).", "Spin–orbit coupling is left out, which can move the gradients at and beside In and W. In our tests it moved some heavy elements' by next to nothing, and Bi's in Bi₂Se₃ by over half.", "We haven't compared a gradient at W with measurement, so the known error doesn't cover it.", "The gradients are those of the magnetic state, whose order, uneven filling of the orbitals or slight distortion can give a site a gradient or an asymmetry that the structure's symmetry forbids. Where it makes a site's atoms differ, the largest is given. An NQR line leaves out the hyperfine field of that order, which would split it.", "The remaining notes are on the crystal's structure and ground state.", "The magnetic orders were compared without spin–orbit coupling, which is strong on W, and can change which is lowest.", "r²SCAN+U can choose the wrong magnetic order, or give one to a crystal that really has none."], "caution": "Some of these results are doubtful; see the notes after them.", "values": {"sites": {"In": {"Vzz_1e21_V_per_m2": -6.81, "asymmetry": 0.42, "Vzz_axis": "along a", "isotope": "115In", "quadrupole_coupling_size_MHz": 127, "highest_NQR_line_MHz": 20.9}, "W": {"Vzz_1e21_V_per_m2": 10.3, "asymmetry": 0.65}, "O": {"Vzz_1e21_V_per_m2": -1.54, "asymmetry": 0.8, "isotope": "17O", "quadrupole_coupling_size_MHz": 0.95, "highest_NQR_line_MHz": 0.26}}}, "structure": {"cell": {"a": 5.269, "b": 3.319, "c": 6.947, "beta": 103.09}, "sites": [["In", "2a", 0, 0, 0], ["W", "2d", 0, 0.5, 0.5], ["O", "4i", 0.1034, 0, 0.3409]], "relaxed_in": "r²SCAN+U (U = 3 eV on W)", "starting_structure": "a calculated one from the Alexandria database"}, "ground_state": {"method": "r²SCAN+U", "program": "dft", "energy_above_hull_meV_per_atom": 268, "magnetic_order": "antiferromagnetic"}, "notes_on_the_results": {"notes": ["By Löwdin's projections, In's p orbital along the axis of Vzz holds 0.66 electrons, and the two across it 0.48 each on average. These counts move charge from anions to cations, so they compare only between sites with like neighbours, and to about 0.03 electron. In our tests an imbalance of under 0.2 electron followed the gradient poorly.", "At W and O, a coarser mesh of k-points may change the gradient by up to a quarter, or by 0.04 × 10²¹ V/m² where it is small.", "Where the asymmetry is near 1, Vzz's sign and axis say little.", "The remaining notes are on the crystal's structure and ground state.", "The crystal's relaxation began in space group R-3m with 4 atoms in the primitive cell, and didn't keep that symmetry.", "The lowest calculated mixture of competing phases rests on the fitted energy of W, with which that metal's compounds are usually off by 0.1 eV for each of its atoms, and seldom by over 0.3. Alloys and other metal-rich compounds of W are left out in r²SCAN+U, and one of them might lower the mixture.", "Against the structure on which the magnetic orders were first compared, the lowest one's relaxation strains the crystal by up to 7.5% and shifts atoms by up to 0.12 Å.", "The electrons with a U may settle in several states, and this is the lowest that a search found in this cell.", "The crystal comes out as a metal with its U, which suits insulators: a U favours moments, and an order of charges or orbitals that would open a gap can be missed.", "A U works against bonds between atoms of Mo or W, and favours moments in their place: in our tests with r²SCAN, it removed the pairs of MoO₂'s measured structure, and took the real La₂Mo₂O₇ from 9 to 67 meV per atom above the hull. Here such atoms have moments and lie near enough to bond, so those moments, the structure and any gap may be false, and the crystal may seem more stable than it is."]}, "run_times": {"this_property": ["r²SCAN+U single point with electric field gradients, 2 runs (8 atoms, spin-polarised): 49 s (1,560 k-points) and 1.7 min (3,264 k-points) on 16 vCPUs (AMD EPYC).", "r²SCAN+U single point (8 atoms, 1,600 k-points, spin-polarised): 68 s on 16 vCPUs (AMD EPYC).", "Together these used 58 vCPU-minutes."]}}